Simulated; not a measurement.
{"formula": "InGeMoO6", "space_group": "P4_2nm", "property": "electronic permittivity and Born charges", "method": {"name": "HSE06 perturbation theory, with the ions held, on the structure from r²SCAN+U (U = 2.7 eV on Mo), in its magnetic order", "program": "dft", "known_error": "In our tests of HSE06 on 15 magnetic insulators, beside four in which it gave no value or didn't finish, the electronic permittivity was typically 6% from the measured one, and no crystal's mean error was much over 10%, except in two compounds of Eu, whose values were 20 and 51% too high, but no tested crystal had a moment on a 4d or 5d metal."}, "notes": ["The indices and the reflectance, at normal incidence, hold well below the gap and above the vibrations, and the polarisability is by Clausius and Mossotti's relation. A single permittivity is a mean over directions, and the single index and the reflectance follow from the mean electronic permittivity. The principal indices are listed lowest first, and the birefringence is their spread.", "Tensors have x along a and y in the plane of a and b, and a Born tensor is that of the atom at its site's listed position, with a row for each direction of the field. An element's sites are numbered in the structure's order.", "The structure's stability wasn't tested in HSE06.", "The remaining notes are on the crystal's structure and ground state.", "The gap in r²SCAN+U may be too narrow, but a U on Mo or W can also open a gap in a crystal that is really a metal.", "r²SCAN+U can choose the wrong magnetic order, or give one to a crystal that really has none.", "A U can give moments to a compound with one d electron that really has none, as it does the metal SrVO₃, and VO₂, whose ions really pair."], "structure": {"cell": {"a": 4.61, "c": 9.335}, "sites": [["In", "2a", 0, 0, 0], ["Ge", "2a", 0, 0, 0.3349], ["Mo", "2a", 0, 0, 0.666], ["O", "4c", 0.1802, 0.1802, 0.4969], ["O", "4c", 0.2055, 0.2055, 0.1849], ["O", "4c", 0.213, 0.213, 0.8251]], "relaxed_in": "r²SCAN+U (U = 2.7 eV on Mo)", "starting_structure": "a calculated one from the Alexandria database"}, "values": {"electronic_permittivity": 5.12, "refractive_index": 2.26, "principal_refractive_indices": [2.223, 2.223, 2.337], "birefringence": 0.113, "reflectance_below_the_gap": 0.15, "electronic_polarisability_Å3_per_formula_unit": 13.7, "electronic_permittivity_tensor": [[4.94, 0, 0], [0, 4.94, 0], [0, 0, 5.46]], "born_charges_e": [{"site": "In", "mean": 3.7, "tensor": [[3.65, -0.21, 0], [-0.21, 3.65, 0], [0, 0, 3.79]]}, {"site": "Ge", "mean": 4.91, "tensor": [[4.84, -0.31, 0], [-0.31, 4.84, 0], [0, 0, 5.04]]}, {"site": "Mo", "mean": 6.77, "tensor": [[6.69, -1.49, 0], [-1.49, 6.69, 0], [0, 0, 6.94]]}, {"site": "O1", "mean": -2.4, "tensor": [[-2.02, -0.62, 0.6], [-0.62, -2.02, 0.6], [0.61, 0.61, -3.15]]}, {"site": "O2", "mean": -2.81, "tensor": [[-3.26, -1.88, 0.3], [-1.88, -3.26, 0.3], [0.2, 0.2, -1.91]]}, {"site": "O3", "mean": -2.49, "tensor": [[-2.32, -0.88, -0.67], [-0.88, -2.32, -0.67], [-0.75, -0.75, -2.83]]}]}, "ground_state": {"method": "r²SCAN+U", "program": "dft", "energy_above_hull_meV_per_atom": 43, "magnetic_order": "antiferromagnetic"}, "run_times": {"this_property": ["HSE06 single point (18 atoms, 32 k-points, spin-polarised): 3.0 min on 16 vCPUs (Intel Xeon).", "HSE06 DFPT permittivity and Born charges with their ground state (18 atoms, 32 k-points, further k-points of its own for the field's response, spin-polarised): 7.5 min on 32 vCPUs (Intel Xeon).", "Together these used 4.8 vCPU-hours."]}}